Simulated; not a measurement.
{"formula": "Ba2SnO2Se2", "space_group": "I4/mmm", "property": "band gap under pressure", "method": {"name": "r²SCAN, from cells of slightly less and more volume with the shape and atoms relaxed, at 0 K", "program": "dft", "known_error": "In our tests of r²SCAN on nine mostly stiff crystals without moments, the gap's dE/d ln V was on average 1.0 eV from the measured one and its dE/dP 7 meV per GPa, though a soft crystal's error per GPa can be many times that."}, "notes": ["The slopes leave out spin–orbit coupling, which can change them.", "The remaining notes are on the crystal's structure and ground state.", "With spin–orbit coupling a gap in r²SCAN is usually too narrow, so it needn't be nearer the real one than the gap without."], "caution": "Some of these results are doubtful; see the notes after them.", "values": {"gap_slope_with_pressure_meV_per_GPa": null, "gap_slope_with_log_volume_eV": null, "least_direct_gap_slope_with_log_volume_eV": null, "hydrostatic_bulk_modulus_GPa": 51.4}, "structure": {"cell": {"a": 4.44, "c": 16.037}, "sites": [["Ba", "4e", 0, 0, 0.3802], ["Sn", "2a", 0, 0, 0], ["O", "4c", 0, 0.5, 0], ["Se", "4e", 0, 0, 0.164]], "relaxed_in": "r²SCAN", "starting_structure": "a calculated one from the Alexandria database"}, "ground_state": {"method": "r²SCAN", "program": "dft", "energy_above_hull_meV_per_atom": 88, "band_gap_eV": 0.49, "band_gap_with_spin_orbit_eV": 0.35, "magnetic_order": "none"}, "notes_on_the_results": {"notes": ["With 2% less and more volume (steps of 0.02 in ln V), and the shape and atoms relaxed, the pressure changes by +1.12 and −0.93 GPa, which is a bulk modulus of 51.4 GPa. Each 1% of volume changes a by 0.22% and c by 0.57%.", "The r²SCAN gap changes by +6 meV when squeezed and by +6 meV when stretched. Those make no single slope. The squeezed side alone gives a dE/d ln V of −0.31 eV and the stretched side 0.28, and neither counts as a result.", "The least direct gap changes by +6 meV when squeezed and by +6 meV when stretched. Those make no single slope. The squeezed side alone gives a dE/d ln V of −0.31 eV and the stretched side 0.28, and neither counts as a result.", "The remaining notes are on the crystal's structure and ground state.", "In r²SCAN, a gap as narrow as this crystal's is often half the real one, or less."]}, "run_times": {"this_property": ["r²SCAN relaxation in a fixed cell, 7 runs (7 atoms, 243 k-points): from 12 s (1 step) to 18 s (4 steps) on 4 vCPUs (AMD EPYC), summing to 1.7 min.", "r²SCAN single point with band energies, 3 runs (7 atoms, 147 k-points, bands at 39 k-points): 8 to 10 s each on 4 vCPUs (AMD EPYC), summing to 27 s.", "Together these used 8.5 vCPU-minutes."]}}